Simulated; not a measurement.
{"formula": "AgCuRuO4", "space_group": "Imma", "property": "band gap", "method": {"name": "HSE06, without phonons or spin–orbit coupling", "program": "dft", "known_error": "In our tests on 44 magnetic insulators of 3d metals, HSE06 missed the measured gap, mostly an edge of absorption, by 0.7 eV on average, and was usually too wide."}, "notes": ["The least direct gap is taken within one spin.", "Coordinates of k are in the reciprocal axes of the conventional cell.", "The remaining notes are on the crystal's structure and ground state.", "r²SCAN binds monovalent Cu in oxides too weakly against divalent Cu and the metal, by about 0.1 eV for each Cu atom in our test against measurement. So it makes Cu₂O unstable against CuO and Cu, though the real one is stable.", "Without a U, r²SCAN can turn an insulating oxide or halide with moments into a metal.", "r²SCAN can give a metal moments that are too large, or that the real one lacks, and can choose the wrong order."], "caution": "Some of these results are doubtful; see the notes after them.", "structure": {"cell": {"a": 5.613, "b": 6.009, "c": 10.046}, "sites": [["Ag", "4e", 0, 0.25, 0.6692], ["Cu", "4c", 0.25, 0.25, 0.25], ["Ru", "4a", 0, 0, 0], ["O", "8h", 0, 0.0437, 0.1957], ["O", "8i", 0.2256, 0.25, 0.9908]], "relaxed_in": "r²SCAN", "starting_structure": "a calculated one from the Alexandria database"}, "values": {"band_gap_eV": 0.63, "gap_type": "indirect, but nearly direct", "valence_top_at": "Γ", "conduction_bottom_at": "zone-boundary point k = (0, 0, 1)", "least_direct_gap_eV": 0.64, "least_direct_gap_at": "zone-boundary point k = (0, 0, 1)"}, "ground_state": {"method": "r²SCAN", "program": "dft", "energy_above_hull_meV_per_atom": 33, "band_gap_eV": 0.0, "magnetic_order": "ferrimagnetic"}, "notes_on_the_results": {"notes": ["Both edges belong to the minority spin.", "HSE06 can hold up moments and open a false gap in a compound of a 4d or 5d metal that is really a metal, as many ruthenates and molybdates are.", "The structure was relaxed as a metal's, since r²SCAN leaves it no gap.", "The remaining notes are on the crystal's structure and ground state.", "The ground state leaves out spin–orbit coupling, which is strong on Ru, and can change or remove the moments, and with them the order and any gap."]}, "run_times": {"this_property": ["HSE06 single point with band energies, 3 runs (14 atoms, 5×5×5 k-mesh, spin-polarised): from 80 s to 1.8 min (both of those: bands at 13 k-points) on 16 vCPUs (AMD EPYC), summing to 4.5 min.", "PBEsol+U single point, 6 runs (14 atoms, 16 k-points, spin-polarised): 8 to 9 s each on 4 vCPUs (AMD EPYC), summing to 52 s.", "PBEsol+U search for the lowest filling of the orbitals (14 atoms, 16 k-points, spin-polarised, light settings): 12 s on 4 vCPUs (AMD EPYC).", "Together these used 76 vCPU-minutes."]}}